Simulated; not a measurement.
{"formula": "Sr2FeCrAsO3", "space_group": "P4/nmm", "property": "vacancy", "of": {"defect": "As vacancy", "charge": 0}, "method": {"name": "r²SCAN supercell, relaxed in a fixed cell", "program": "dft", "known_error": "In 25 pure metals the vacancy's energy was 0.3 eV from the measured one on average and up to 1.1 eV off, and five vacancies other than O's in compounds with a gap were 0.2 to 1.1 eV too low; no alloy or metallic compound was checked, and of magnetic compounds only two oxides, whose O vacancies were 0.3 and 0.9 eV too high."}, "notes": ["It is in an antiferromagnetic supercell of 128 atoms that repeats every 11.2 Å.", "In the compound the chemical potential of As is at most its element's, and wherever it is lower, the vacancy costs less by as much.", "Only the neutral defect was calculated, though in a crystal with a gap a charged one may cost less.", "The remaining notes are on the crystal's structure and ground state.", "In square sheets of Fe in tetrahedra, r²SCAN gives moments that are too large, and often a gap. Real crystals with such sheets are mostly metals, with smaller moments or, as in FeSe and LiFeAs, no magnetic order.", "r²SCAN can choose the wrong magnetic order, or give one to a crystal that really has none."], "caution": "The crystal's structure or ground state is in some doubt; see the notes after the results.", "values": {"formation_energy_with_its_atom_put_in_its_element_eV": 3.57, "the_same_with_no_atom_moved_eV": 3.88, "element_as": "black As (space group Cmce, not its usual form)", "change_of_net_moment_muB": 1.0}, "structure": {"origin_choice": 2, "cell": {"a": 3.931, "c": 15.805}, "sites": [["Sr", "2c", 0.25, 0.25, 0.1967], ["Sr", "2c", 0.25, 0.25, 0.415], ["Fe", "2a", 0.75, 0.25, 0], ["Cr", "2c", 0.25, 0.25, 0.6885], ["As", "2c", 0.25, 0.25, 0.9088], ["O", "2c", 0.25, 0.25, 0.5695], ["O", "4f", 0.75, 0.25, 0.2967]], "relaxed_in": "r²SCAN", "starting_structure": "a calculated one from the Materials Project"}, "ground_state": {"method": "r²SCAN", "program": "dft", "energy_above_hull_meV_per_atom": 0, "magnetic_order": "antiferromagnetic"}, "notes_on_the_results": {"notes": ["Relaxing moves the nearest atoms: 4 Fe by 0.14 Å inwards on average.", "The crystal's gap in r²SCAN is 0.33 eV, and the vacancy leaves no level deep in it, and no free electrons or holes. Its filled levels lie in the valence band or near it, so any electrons that it frees lie that low, which doesn't rule out a deep donor.", "A learned potential (PET-OMat) gave DFT its first guess, and found no other low minimum by pushing the atoms around this vacancy.", "The remaining notes are on the crystal's structure and ground state.", "In its magnetic order, a distortion strains the crystal by up to 0.5%, which is averaged out in the structure that is given."]}, "run_times": {"this_property": ["The learned potential PET-OMat, relaxations of a supercell with a vacancy (127 atoms, 1 defect position): 4.2 min on 16 vCPUs (AMD EPYC).", "r²SCAN relaxation in a fixed cell, 2 runs (6 k-points, spin-polarised): 3.1 min (128 atoms, 4 steps) and 4.4 min (127 atoms, 6 steps) on 16 vCPUs (AMD EPYC).", "r²SCAN single point, 5 runs (spin-polarised): from 16 s (32 atoms, 24 k-points) to 11 min (127 atoms, 24 k-points) on 16 vCPUs (AMD EPYC), summing to 17 min.", "Together these used 7.8 vCPU-hours.", "Its runs, timed or not, include those on the perfect crystal, but not any shared ones behind its element's energy."]}}